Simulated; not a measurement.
{"formula": "CaCu2F12", "space_group": "P-4m2", "property": "refractive index and optical absorption", "method": {"name": "r²SCAN+rVV10 by independent particles, moved to HSE06's gap, without excitons, local fields, phonons or spin–orbit coupling", "program": "dft"}, "notes": ["The onsets share the error of HSE06's gap. In our one test on a compound with trivalent Cu, Ag or Au, the mixed-valent AgO, HSE06's gap was a few tenths of an eV narrower than the measured one, though it often overstates other metals' gaps between d levels.", "The remaining notes are on the crystal's structure and ground state.", "In our tests on oxides and fluorides of Cu or Ag that is beyond divalent, the gap in r²SCAN+rVV10 was typically 45 to 65% narrower than HSE06's, which may itself be too wide."], "caution": "Some of these results are doubtful; see the notes after them.", "structure": {"cell": {"a": 5.681, "c": 6.094}, "sites": [["Ca", "1a", 0, 0, 0], ["Cu", "2g", 0, 0.5, 0.2513], ["F", "2g", 0, 0.5, 0.5362], ["F", "2g", 0, 0.5, 0.9607], ["F", "8l", 0.211, 0.2721, 0.2427]], "relaxed_in": "r²SCAN+rVV10", "starting_structure": "a guess, made by putting other elements into another crystal's structure, and relaxing or resizing it with learned potentials"}, "values": {"refractive_index_at_long_wavelengths": 2.17, "electronic_permittivity": 4.7, "refractive_index_at_589_nm": 2.56, "refractive_index_at_589_nm_by_polarisation": {"across c": 2.62, "along c": 2.45}, "birefringence_at_long_wavelengths": 0.066, "birefringence_at_589_nm": 0.174, "abbe_number": null, "onset_of_direct_absorption_at_1_per_μm_eV": 2.37, "onset_above_band_gap_eV": 0.3, "onset_of_direct_absorption_at_10_per_μm_eV": 2.69, "direct_absorption_at_589_nm_per_μm": 0, "efficiency_of_an_ideal_solar_cell_0.5_μm_thick_by_direct_absorption_percent": 13.3}, "ground_state": {"method": "r²SCAN+rVV10", "program": "dft", "energy_above_hull_meV_per_atom": 150, "magnetic_order": "none"}, "notes_on_the_results": {"notes": ["The shift to HSE06's gap, of 1.46 eV, is probably set by d or f levels. It would then be false for the other transitions, and this spectrum far from the real one.", "Every transition is moved up by 1.46 eV, which makes the least direct gap 2.07 eV, as in HSE06. That is also its band gap.", "The transition across r²SCAN+rVV10's least direct gap, at Γ, is forbidden or nearly so: its Kane energy 2|p|²/m is under 0.01 eV. The first transition at that point whose mean Kane energy is 1 eV or more lies 1.38 eV higher.", "Direct absorption that is under 1 per μm, but can still matter in a thick piece, begins at the least direct gap of 2.07 eV.", "Some polarisation reaches 1 per μm at 2.36 eV, and at 2.54 eV all of them do, a spread of 0.18 eV. By axis, it is first reached at 2.36 eV across c and 2.54 eV along c.", "Up to 9 eV, the mean ε₂, smoothed by 0.1 eV, has peaks of 9.3 at 3.0 eV and 8.7 at 5.6 eV.", "The mean index rises by 0.6335 from 656 to 486 nm, for an Abbe number of 2.5, which doesn't count, since the crystal absorbs at or near those wavelengths.", "Sunlight (AM1.5G) offers 13.1 mA/cm² above the band gap of 2.07 eV, of which a film 500 nm thick on a mirror, with no reflection at its front, absorbs 8.2. With only the radiative loss of a perfect absorber with that gap, a film's efficiency would be 13.3%. That is as uncertain as the absorption near the edge.", "The shift exceeds the gap that it corrects, so the strength of the absorption near the edge is uncertain. Local fields would lower the index and the absorption most for light polarised perpendicular to its layers. In our tests on four layered semiconductors, that index less the one within the layers was 0.2 to 0.6 too high, so a large birefringence may be half the real one, and a small one many times too small or of the wrong sign.", "If this gap lies between the filled and the empty d levels of Cu, HSE06 may overstate it, since in pyrite it sets such levels over 1 eV farther apart than GW does (Zhang and Jiang, 2021, Front. Chem. 9, 747972). The onsets would then be too high, and the index too low.", "In hindsight, the test on AgO probably shows no error of HSE06's."], "on_the_method": {"known_error": "In our test on pyrite, in which so large a shift was set by d levels, this method put the edge of absorption over 1 eV too high."}}, "run_times": {"this_property": ["HSE06 single point with band energies (15 atoms, 5×5×5 k-mesh, bands at 8 k-points): 30 s on 16 vCPUs (AMD EPYC).", "r²SCAN+rVV10 single point with independent-particle optics (15 atoms, 144 k-points, 36-point k-mesh for the optics, 115 bands, k·p interpolation between the k-points): 50 s on 4 vCPUs (AMD EPYC).", "r²SCAN+rVV10 single point with independent-particle optics (15 atoms, 144 k-points, 1 k-point for the optics, 25 empty bands): 31 s on 4 vCPUs (AMD EPYC).", "Together these used 13 vCPU-minutes."]}}